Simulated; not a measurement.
{"title": "A matched pair for the selective deposition of HfO₂: HfCl₄, with aniline as the inhibitor, on Cu(111) and on hydroxylated SiC", "precursor": "HfCl₄ [hafnium tetrachloride]", "inhibitor": "aniline", "co-reactant": "H₂O [water]", "series": ["Selective deposition: HfCl₄ [hafnium tetrachloride], after aniline, on two surfaces. The first is bare Cu(111), and the second is each member in turn"], "method": "Plane-wave PAW DFT, on periodic slabs. Learned potentials quenched any glass and proposed the poses and paths, and r²SCAN+rVV10 refined the lowest, so it gives the structures, bond lengths and charges. The other functionals' energies are single points on those structures, with hybrids only where the slab has a gap. A lower pose or path may exist, and only a few sorts of first reaction were searched. On a layer those were up to three sorts at what is left of the surface, and one attack on the inhibitor.", "known_errors": "Such calculations failed our test of whether they predict a measured selectivity. A kinetic rule, which we fixed beforehand, turned their energies into a call of growth on one surface, on the other, or with no selectivity. It was right for 22 of 50 published cases (44%), where always saying “no selectivity” is right for 25. Of the 25 selective cases it got 6 and had 3 backwards, and it called 9 of the other 25 selective. Where all the functionals agreed it was right for 19 of 38. On 24 further cases it got 11, as does that same guess. This tests the slabs, the energies and that rule together, and says nothing of any one energy's accuracy. The simpler comparisons of rates that are given here weren't tested themselves, and neither they nor the methods' agreement should be read as a forecast of whether or where a film grows. Each surface is one small, ideal patch, which is taken to stay as it is. A rate is that of the most reactive site that was found, however scarce, so a face with few such sites can seem as reactive as one with many. Steps, grain boundaries, dirt, later reactions, the precursor's decomposition in the gas and the growth of nuclei are left out, so a ratio of first steps' rates isn't a film's selectivity. This method's transition states missed our check against measurements: r²SCAN+rVV10 put 18 of 19, mostly of small molecules on silicon and metals, lower against the gas than experiments do, and was off by 0.38 eV on average (76% of their mean size, or 3.7 decades in a rate at 250 °C), and rev-vdW-DF2 by 0.30 eV (59%). A second check judged r²SCAN+rVV10's mean errors by pass marks that we fixed beforehand. Its measurements are mostly of small molecules, and its desorptions mostly of weakly bound ones, near 200 K. The 55 free-energy barriers to desorption from metals were 22% off, mostly too high, which passes, but is no better than guessing one value for all (rev-vdW-DF2 was 30% off, mostly too low, and misses). Without Au and Ag r²SCAN+rVV10's error is 32%, which would miss. The 31 on bare oxides and graphite were 18% off, which passes (rev-vdW-DF2 was 29% off, and misses). The 20 prefactors of desorption were 1.5 decades off, mostly too high, which only just passes, but is no better than guessing one value for all. The 16 free-energy barriers to a first reaction on metals were 26% off, mostly too low, which misses (rev-vdW-DF2 was 26% off, mostly too low, and misses). The 14 free-energy barriers to a layer's decomposition on metals were 51% off, mostly too high, which misses, and is no better than guessing one value for all (rev-vdW-DF2 was 50% off, and misses). The worst was four times too high, in a perfect layer that left its fragments no free site, and 3 more layers gave no value. The 10 chances that a precursor reacts at a collision were 4.2 decades off, too high in 8, which misses, and is no better than guessing one value for all (rev-vdW-DF2 was 4.0 decades off, too high in 8, and misses). About half of those references are our estimates from the dose that saturates a face, whereas the calculation is for its best site. The 12 chances that H₂ or CH₄ reacts at a collision with a metal were 1.6 decades off, too high in 12, which passes (rev-vdW-DF2 was 1.0 decades off, too high in 10, and passes). The 43 full layers' densities were 27% off, which misses. On metals the outcome was right for 42 of 43 molecules that react on heating, and 18 of 27 that leave whole, which misses. Another 5 of its slowest cases hadn't ended. No rate was checked for a precursor of Mo, Ru or Hf, on a native oxide, or for any precursor on a layer.", "definitions": "Energies are electronic ones, in eV, with no zero-point term. A binding energy, a top and a reaction energy count from the surface and the molecule apart, and are negative where they lie lower. A reaction's top is its highest saddle, or what stands in for one, and its products may lie higher still. Its barrier is that top above the whole molecule's bound state, as it's given. No barrier was searched between that state and the gas or a path's start, so the desorption barrier is taken as the binding's size. A reaction's values are those of the site where its path was followed, and its product may lie lower at another. A table of the fastest reaction's rates takes each method's own fastest at each temperature. Where an earlier saddle is given, though, it does lie between the gas and the bound state, and the top is the highest after it. But on a layer each reaction's way in from the gas was followed too, and gives the top where it's the harder step. A layer's loss counts from the intact layer, with any co-reactant apart. It's that of one of the better-held molecules, so a weaker one may go sooner, and the last ones later. A method that has no value for it is given r²SCAN+rVV10's in the fates. Those and the uptakes are a freshly dosed layer's, before any co-reactant. A star marks what is bound to the surface, and ·H a molecule or ligand that has taken up a hydrogen.", "rates": {"about": "Rates are by transition-state theory, from each named method's energies on r²SCAN+rVV10's structures, with a value for each temperature. The spread is the range of the methods' logarithms. rev-vdW-DF2 and optB88-vdW are close kin, so their agreement shows little. Gases are ideal, with their translation, rigid rotation, symmetry number and spin. Calculated vibrations are r²SCAN+rVV10's harmonic ones, of the whole molecule and of the surface's light atoms that it engages. A small imaginary one counts as real, and any under 50 cm⁻¹ is raised to that. Vibrations from the clean face are r²SCAN+rVV10's harmonic ones for the same sort of state without the inhibitor, so they leave out any entropy that crowding takes. Estimated vibrations come from a rule of ours, which turns a gas's rigid motions into soft vibrations and is fitted to calculated ones, so their prefactors are only typical ones. On 919 calculated states, most of them outside that fit, it misses the free energy's thermal part by 12% on average (about 13-fold in a rate at 280 °C), and by far more with bulky ligands, so it's shifted to match a like calculated state where there is one. Every site is taken to cover 0.2 nm², to match the calculated one, to ignore its neighbours and to trap each molecule that strikes it while it's empty. Desorption follows from that by detailed balance. Where an earlier saddle lies between the gas and the bound molecule, desorption has to cross that too. “At once” marks a constant over kT/h, about 10¹³ s⁻¹, where this theory fails and no spread is given. A reaction's rate is how fast an unreacted site is converted for good, if that were its only reaction. A product can fall back until its by-product leaves, or until a further step uses it up, which is assumed to take a second. Only the time that a site spends unreacted is counted, so a rate can exceed that step's. A layer's group that leaves as a molecule counts as lost only once it's in the gas. An H atom that splits off an arriving molecule on a metal is assumed not to return. The rate includes the wait for a molecule, so it can't exceed the collisions, and methods that all reach that limit may still differ on the barrier. Tunnelling, other conformers and a weakly bound molecule's free gliding are left out, so the spread isn't the whole error. These are single steps on an ideal face, and not rates of growth.", "celsius": [150, 250, 350], "pressures_Pa": {"precursor": 10, "inhibitor": 100, "co-reactant": 100}}, "surfaces": {"Cu(111)": {"is": "bare Cu(111)", "work_function_eV": {"r²SCAN+rVV10": 4.93}}, "hydroxylated SiC": {"is": "4H-SiC(0001), with one OH on each top Si atom", "note": "The full, ordered layer is an idealised ending. It ends on a hexagonally stacked bilayer, which is one of this polytype's two sorts of terrace.", "slab's_band_edges_from_the_vacuum_eV": {"r²SCAN+rVV10": {"highest_filled": -5.78, "lowest_empty": -3.0}, "HSE06-D3(BJ)": {"highest_filled": -6.28, "lowest_empty": -2.91}}}}, "precursor_on_the_clean_surfaces": {"Cu(111)": {"cell": "0.88 nm², 64 atoms before the gas, 4×4 k-points and 510 eV", "whole_molecule": {"held_by": "4 bonds between its Hf and the face's Cu and 3 bonds between its Cl and the face's Cu", "shortest_distances_Å": {"its Hf to the face's Cu": 2.51, "its Cl to the face's Cu": 2.43}, "its_most_stretched_bond": "Hf–Cl, by 8%", "bader_charge_of_the_bound_molecule_e": -0.3, "binding_energy_eV": {"r²SCAN+rVV10": -1.24, "rev-vdW-DF2": -0.72, "optB88-vdW": -0.78, "spread": "0.52 eV (42%)"}, "vibrations": "calculated", "desorption": {"log10_prefactor_per_second_at_250_C": 16.5, "log10_rate_constant_per_second": {"r²SCAN+rVV10": [3.0, 5.6, 7.4], "rev-vdW-DF2": [9.2, 10.6, 11.6], "optB88-vdW": [8.5, 10.1, 11.1], "spread": [6.2, 5.0, 4.2]}}}, "fastest_reaction_by_r²SCAN+rVV10_at_250_C": {"equation": "HfCl₄ → HfCl₃* + Cl*", "doubts": ["Some of these results are doubtful; see the notes after them."], "sort": "scission of its Hf–Cl bond", "lengths_at_its_top_Å": {"Hf–Cl, parting": 2.95}, "bader_charge_of_the_gas's_atoms_at_its_end_e": -0.21, "reaction_energy_eV": {"r²SCAN+rVV10": -1.19, "rev-vdW-DF2": -0.71, "optB88-vdW": -0.77, "spread": "0.48 eV (40%)"}, "vibrations": "calculated", "log10_prefactor_per_second_at_250_C": 12.8, "notes_on_the_results": {"doubts": ["By r²SCAN+rVV10 at 250 °C its product mostly falls back, so its rate rests on the assumed further step, and would be higher if that is quicker, as when its parts move apart on the metal or one of them desorbs."]}}}, "hydroxylated SiC": {"cell": "0.98 nm², 132 atoms before the gas, 1×1 k-points and 540 eV", "whole_molecule": {"held_by": "3 bonds between its Hf and the face's O and 6 hydrogen bonds between its Cl and the face's H", "shortest_distances_Å": {"its Hf to the face's O": 2.23, "its Cl to the face's H": 2.14}, "its_most_stretched_bond": "Hf–Cl, by 7%", "bader_charge_of_the_bound_molecule_e": -0.02, "binding_energy_eV": {"r²SCAN+rVV10": -1.12, "rev-vdW-DF2": -0.83, "optB88-vdW": -1.06, "HSE06-D3(BJ)": -1.27, "ωB97M-V": -1.27, "spread": "0.44 eV (39%)"}, "vibrations": "calculated", "desorption": {"log10_prefactor_per_second_at_250_C": 13.5, "log10_rate_constant_per_second": {"r²SCAN+rVV10": [1.9, 4.1, 5.6], "rev-vdW-DF2": [3.3, 5.3, 6.6], "optB88-vdW": [3.2, 5.2, 6.5], "HSE06-D3(BJ)": [1.6, 3.8, 5.4], "ωB97M-V": [1.1, 3.5]}}}, "fastest_reaction_by_r²SCAN+rVV10_at_250_C": {"equation": "O–H* + HfCl₄ → O–HfCl₃* + HCl", "doubts": ["Some of these results are doubtful; see the notes after them."], "sort": "exchange of its Cl with the face's O–H", "lengths_at_its_top_Å": {"O–H, parting": 1.11, "H–Cl, forming": 1.67, "Hf–O, forming": 2.15}, "earlier_saddle_on_the_way_to_the_bound_molecule_eV": {"r²SCAN+rVV10": -0.21, "rev-vdW-DF2": -0.03, "optB88-vdW": -0.25, "HSE06-D3(BJ)": -0.32, "ωB97M-V": -0.28, "spread": "0.29 eV (138%)"}, "reaction_energy_with_the_by_product_in_the_gas_eV": {"r²SCAN+rVV10": -1.04, "rev-vdW-DF2": -0.84, "optB88-vdW": -1.02, "HSE06-D3(BJ)": -1.18, "ωB97M-V": -1.2, "spread": "0.36 eV (35%)"}, "desorption_barrier_of_the_by_product_eV": {"r²SCAN+rVV10": 0.39, "rev-vdW-DF2": 0.35, "optB88-vdW": 0.42, "HSE06-D3(BJ)": 0.39, "ωB97M-V": 0.37, "spread": "0.07 eV (18%)"}, "vibrations": "calculated and estimated", "log10_prefactor_per_second_at_250_C": 13.9, "notes_on_the_results": {"doubts": ["Its top has no imaginary vibration among the atoms that were moved, so it's very flat, or needs more of the face to move.", "Its path starts from a form in which the molecule has made an adduct. The one way there that DFT traced has a saddle above the rest of its path, at about -0.21 eV in r²SCAN+rVV10. The bound molecule lies behind that too, so it counts in the rate from the gas, but not in the barrier from there. Another way might be lower."]}}}}, "inhibitor_on_the_clean_surfaces": {"Cu(111)": {"cell": "0.88 nm², 64 atoms before the gas, 4×4 k-points and 510 eV", "whole_molecule": {"held_by": "1 bond between its N and the face's Cu", "shortest_distances_Å": {"its N to the face's Cu": 2.21}, "bader_charge_of_the_bound_molecule_e": 0.06, "binding_energy_eV": {"r²SCAN+rVV10": -1.18, "rev-vdW-DF2": -0.86, "optB88-vdW": -0.96, "spread": "0.32 eV (27%)"}, "vibrations": "calculated", "desorption": {"log10_prefactor_per_second_at_250_C": 17.2, "log10_rate_constant_per_second": {"r²SCAN+rVV10": [4.3, 6.8, 8.4], "rev-vdW-DF2": [8.1, 9.8, 11.0], "optB88-vdW": [6.9, 8.9, 10.2], "spread": [3.8, 3.0, 2.6]}}}, "fastest_reaction_by_r²SCAN+rVV10_at_250_C": {"equation": "aniline → NHPh* + H*, by N–H scission", "doubts": ["Some of these results are doubtful; see the notes after them."], "sort": "scission of its N–H bond", "lengths_at_its_top_Å": {"N–H, parting": 1.62}, "bader_charge_of_the_gas's_atoms_at_its_end_e": -0.78, "reaction_energy_eV": {"r²SCAN+rVV10": -0.78, "rev-vdW-DF2": -0.26, "optB88-vdW": -0.29, "spread": "0.52 eV (67%)"}, "vibrations": "calculated", "log10_prefactor_per_second_at_250_C": 12.5, "notes_on_the_results": {"doubts": ["By r²SCAN+rVV10 at 250 °C its H could return within a second, so its rate holds only if that H is carried off.", "Its reaction energy is that of a lower form of the product, to which no way was calculated."]}}, "other_reactions": [{"equation": "aniline → C₆H₆N* + H*, by C–H scission", "r²SCAN+rVV10": {"reaction_energy_eV": -0.48}}]}, "hydroxylated SiC": {"cell": "0.98 nm², 132 atoms before the gas, 1×1 k-points and 540 eV", "whole_molecule": {"held_by": "1 hydrogen bond between its N and the face's H", "shortest_distances_Å": {"its N to the face's H": 1.82}, "bader_charge_of_the_bound_molecule_e": 0.08, "binding_energy_eV": {"r²SCAN+rVV10": -0.64, "rev-vdW-DF2": -0.55, "optB88-vdW": -0.74, "HSE06-D3(BJ)": -0.64, "ωB97M-V": -0.67, "spread": "0.19 eV (30%)"}, "vibrations": "calculated", "desorption": {"log10_prefactor_per_second_at_250_C": 17.0, "log10_rate_constant_per_second": {"r²SCAN+rVV10": [10.6, 11.9, 12.7], "rev-vdW-DF2": [11.6, 12.6, "at once"], "optB88-vdW": [9.4, 10.9, 11.8], "HSE06-D3(BJ)": [10.6, 11.9, 12.7], "ωB97M-V": [10.2, 11.5, 12.4], "spread": [2.2, 1.7, null]}}}, "fastest_reaction_by_r²SCAN+rVV10_at_250_C": {"equation": "OH* + aniline → NHPh* + H₂O", "doubts": ["Some of these results are doubtful; see the notes after them."], "sort": "condensation of its N–H with the face's O–H group", "lengths_at_its_top_Å": {"N–H, parting": 1.39, "Si–O, parting": 2.8, "H–O, forming": 1.07, "Si–N, forming": 1.83}, "reaction_energy_with_the_by_product_in_the_gas_eV": {"r²SCAN+rVV10": 1.3, "rev-vdW-DF2": 1.27, "optB88-vdW": 1.18, "HSE06-D3(BJ)": 1.12, "ωB97M-V": 1.17, "spread": "0.18 eV (14%)"}, "the_same_with_the_product_settled_to_a_lower_form_which_the_rates_do_not_use_eV": {"r²SCAN+rVV10": 1.18, "rev-vdW-DF2": 1.17, "optB88-vdW": 1.08, "HSE06-D3(BJ)": 1.02, "ωB97M-V": 1.05, "spread": "0.16 eV (14%)"}, "desorption_barrier_of_the_by_product_eV": {"r²SCAN+rVV10": 0.6, "rev-vdW-DF2": 0.54, "optB88-vdW": 0.57, "HSE06-D3(BJ)": 0.54, "ωB97M-V": 0.51, "spread": "0.09 eV (15%)"}, "vibrations": "calculated and estimated", "log10_prefactor_per_second_at_250_C": 12.7, "notes_on_the_results": {"doubts": ["A stretch of its way has no located saddle, and a higher one may lie there.", "Its top has no imaginary vibration among the atoms that were moved, so it's very flat, or needs more of the face to move."]}}}}, "inhibitor_layers": {"Cu(111)": {"form": "a layer of C₆H₆N from aniline, held by N–Cu bonds (aniline → C₆H₆N* + ½ H₂)", "height_Å": 6.4, "bonds_to_the_face": {"N–Cu": {"for_each_molecule": 2.0, "mean_Å": 2.04}}, "share_of_the_face_hidden_from_above": 1.0, "widest_opening_from_above_Å": 0.1, "widest_opening_with_one_missing_Å": 1.8, "energy_of_adding_the_first_eV": {"r²SCAN+rVV10": -0.46, "rev-vdW-DF2": -0.1, "optB88-vdW": -0.18, "spread": "0.36 eV (78%)"}, "loss_by_H₂O": {"equation": "C₆H₆N* + H₂O → aniline + OH*", "doubts": ["Some of these results are doubtful; see the notes after them."], "reaction_energy_with_the_by_product_in_the_gas_eV": {"r²SCAN+rVV10": 0.24, "rev-vdW-DF2": 0.18, "optB88-vdW": 0.34, "spread": "0.16 eV (67%)"}, "the_same_with_the_product_settled_to_a_lower_form_which_the_rates_do_not_use_eV": {"r²SCAN+rVV10": 0.1, "rev-vdW-DF2": 0.03, "optB88-vdW": 0.17, "spread": "0.14 eV (140%)"}, "vibrations": "calculated", "log10_rate_per_molecule_per_second": {"r²SCAN+rVV10": [0.7, 0.9, 1.0], "rev-vdW-DF2": [-0.9, -0.4, 0.0], "optB88-vdW": [-0.5, 0.0, 0.3], "spread": [1.6, 1.3, 1.0]}, "notes_on_the_results": {"doubts": ["The layer is crowded, in that its weakest molecule gains 0.6 eV less than a lone one in r²SCAN+rVV10. Any one molecule's loss can relieve that, so a fast loss may only thin the layer."]}}, "notes_on_the_results": {"doubts": ["At 200 °C, with the inhibitor at 100 Pa and what it gives off at 0.1 Pa, this layer's free energy is about 1.2 eV a cell above that of the clean face, by r²SCAN+rVV10 and a lone molecule's thermal terms. So it would fill only with more of the inhibitor, or less of that gas."]}}, "hydroxylated SiC": {"no_layer": "No layer was built, since by r²SCAN+rVV10 the whole molecule leaves within a second even at 100 °C, and no reaction that was found would leave a lasting product within an hour at 1 kPa and up to 400 °C."}}, "precursor_on_a_layer_with_one_molecule_missing": {"Cu(111)": {"note": "These take the layer as given, though r²SCAN+rVV10 doesn't show it to stay at 350 °C.", "cell": "1.48 nm², with 199 atoms in the slab and its layer, 2×2 k-points and a cutoff of 510 eV", "not_searched": ["The products of scission of its Hf–Cl bond didn't keep their bonds as DFT relaxed them."], "whole_molecule": {"held_by": "no bond or hydrogen bond, going by distances", "shortest_distances_Å": {"its Hf to an inhibitor's H": 3.23}, "height_of_its_Hf_above_the_undisturbed_layer's_highest_heavy_atom_Å": 3.1, "bader_charge_of_the_bound_molecule_e": -0.01, "binding_energy_eV": {"r²SCAN+rVV10": -0.38, "rev-vdW-DF2": -0.32, "optB88-vdW": -0.5, "spread": "0.18 eV (47%)"}, "vibrations": "estimated", "desorption": {"log10_rate_constant_per_second": {"r²SCAN+rVV10": ["at once", "at once", "at once"], "rev-vdW-DF2": ["at once", "at once", "at once"], "optB88-vdW": [11.8, 12.8, "at once"]}}}}}, "run_times": {"about": "Measured hours of all the calculations that this pair draws on, most of which other records share. A card is a GPU.", "programs": ["dft", "dft", "PET-MAD-S 1.6.0", "dft-python", "simple-dftd3 1.7"], "r²SCAN+rVV10": {"core_hours": 808.12}, "rev-vdW-DF2": {"core_hours": 156.37}, "optB88-vdW": {"core_hours": 156.42}, "HSE06-D3(BJ)": {"core_hours": 17.36}, "ωB97M-V": {"core_hours": 45.12}, "searches, and other runs": {"core_hours": 677.38, "card_hours": 0.24}}}